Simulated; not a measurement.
{"material": "amorphous As₃₅Ge₁₃Se₅₂", "nominal_atomic_percent": {"As": 35.0, "Ge": 13.0, "Se": 52.0}, "how_its_cells_were_made": "A learned potential (a NEP) cooled 6 melts of about 100 atoms (starting temperature 1200 K) at 0.7 K/ps, under 0.3 GPa, and another, PET-MAD, annealed them. VASP, in r²SCAN+rVV10 without spin, then relaxed each glass's atoms and volume at 0 K. The melts were cooled under a load, which was chosen to bring six trial glasses near their measured densities. So fast a quench leaves more disorder than a real glass has, and the composition may really crystallise or unmix.", "cell": "Number 2 of 6. One cell's values scatter about the glass's.", "atoms_in_the_cell": {"As": 36, "Ge": 13, "Se": 53}, "structure": {"method": "A learned potential's quench, last relaxed in r²SCAN+rVV10 by our DFT code.", "cubic_cell_side_angstrom": 14.544, "positions_angstrom": {"As": [[11.48, 3.35, 10.39], [5.77, 7.43, 3.39], [7.99, 2.15, 9.62], [7.81, 11.64, 11.8], [13.52, 1.07, 2.98], [6.33, 2.34, 13.38], [6.62, 6.52, 5.58], [0.39, 5.56, 6.57], [6.64, 7.55, 14.42], [6.14, 5.73, 10.78], [14.28, 0.96, 10.58], [9.25, 3.1, 11.53], [8.75, 0.01, 3.78], [12.76, 8.34, 13.18], [0.69, 2.28, 12.45], [2.04, 7.51, 6.29], [9.55, 0.17, 14.0], [0.31, 4.57, 0.8], [13.39, 12.15, 1.34], [7.19, 13.24, 8.54], [10.99, 8.62, 7.72], [7.27, 4.12, 0.33], [7.92, 11.02, 9.35], [8.99, 8.21, 9.15], [0.24, 4.55, 11.61], [3.67, 11.21, 2.46], [12.61, 5.66, 0.87], [0.59, 8.66, 7.95], [2.1, 11.34, 9.89], [6.66, 9.74, 3.93], [12.06, 13.59, 2.85], [12.34, 2.35, 1.14], [1.57, 14.02, 7.21], [13.89, 14.16, 14.5], [9.86, 8.87, 11.38], [6.95, 13.87, 10.98]], "Ge": [[13.99, 11.73, 12.04], [5.46, 11.06, 11.46], [2.22, 2.57, 9.01], [10.84, 11.42, 5.26], [14.49, 7.09, 3.54], [8.93, 1.22, 6.66], [3.87, 0.34, 4.8], [5.11, 4.65, 7.85], [8.63, 5.4, 10.95], [9.51, 8.37, 5.76], [11.43, 11.64, 14.48], [4.81, 9.2, 0.21], [4.87, 1.85, 2.13]], "Se": [[4.03, 9.46, 12.5], [6.12, 6.69, 8.52], [1.14, 8.88, 4.53], [13.01, 7.78, 1.86], [6.8, 3.26, 2.48], [5.54, 4.36, 5.53], [2.86, 4.85, 8.57], [11.07, 11.0, 7.61], [1.0, 13.29, 12.97], [10.88, 9.35, 14.43], [11.95, 4.18, 2.67], [10.0, 1.79, 1.2], [8.98, 6.13, 5.13], [2.79, 2.11, 11.33], [4.19, 2.06, 14.39], [14.26, 11.64, 9.71], [13.07, 6.31, 5.26], [3.0, 8.95, 1.7], [10.74, 9.4, 4.02], [5.23, 14.15, 2.77], [3.44, 1.15, 7.48], [1.68, 13.67, 4.87], [4.64, 13.3, 11.42], [0.04, 9.88, 13.39], [7.02, 0.74, 5.35], [1.51, 5.55, 2.62], [9.4, 14.22, 8.47], [1.13, 5.84, 13.44], [7.72, 7.26, 2.01], [8.87, 3.32, 7.72], [2.24, 8.95, 9.66], [3.16, 2.41, 3.61], [7.17, 0.28, 14.34], [2.56, 11.87, 7.58], [8.73, 12.47, 5.03], [11.74, 12.43, 12.25], [11.93, 1.07, 11.04], [9.47, 6.84, 12.64], [0.85, 0.5, 1.58], [7.43, 9.48, 6.24], [5.83, 3.43, 10.0], [9.38, 12.59, 0.65], [10.51, 1.3, 4.91], [14.26, 6.52, 8.69], [5.66, 10.17, 9.26], [14.39, 2.61, 8.78], [12.18, 8.75, 10.87], [9.85, 5.94, 9.01], [4.65, 10.85, 4.66], [12.42, 4.61, 12.23], [12.85, 12.58, 4.88], [5.65, 11.26, 1.05], [5.35, 5.51, 14.32]]}}, "density": {"method": "The volume that VASP's r²SCAN+rVV10 gave after the learned potential's quench.", "known_error": "It was about 4% under the measured density in 32 chalcogenide glasses and films.", "g_per_cm3": 4.22}, "thermal_conductivity": {"method": "Calculated by the harmonic theory of Allen and Feldman, in r²SCAN+rVV10 without spin, by our plane-wave PAW DFT code. That relaxed the cell's atoms again at its volume, to 0.003 eV/Å, and found its force constants by perturbation theory, at 300 eV and Γ. They were interpolated to 4×4×4 wavevectors, with the long-ranged forces of the Born charges. A mode's diffusivity sums its couplings to the others by the heat flux, and we gave that sum's delta function a Gaussian's standard deviation of 0.41 meV, which is four spacings of the lower half of the modes. The modes have Bose–Einstein statistics, and the structure is frozen at every temperature. Anharmonicity, the long free paths of sound waves, any electrons' heat and a film's interfaces are left out.", "known_error": "It usually reads low, and it failed its check on changes. For about 35 chalcogenide glasses and films at room temperature, it gave a median of about 0.75 of the measured value, and 0.6 to 1.15 for eight in ten. Most bulk selenides read about 0.7, as did Ge₂Sb₂Te₅, the best-measured film, while one laboratory's films and two Te-rich glasses mostly read high. It followed the changes among bulk Ge–Ga–Se glasses, but among like tellurides it did worse than assuming none. Other temperatures are unchecked, and many such glasses soften or crystallise below 600 K.", "at_300_k_w_per_m_k": 0.132, "along_x_y_and_z_at_300_k_w_per_m_k": [0.0954, 0.145, 0.157], "by_temperature_w_per_m_k": {"100 K": 0.119, "150 K": 0.127, "200 K": 0.13, "250 K": 0.131, "300 K": 0.132, "400 K": 0.133, "500 K": 0.134, "600 K": 0.134}}, "dielectric_response": {"method": "Perturbation theory in r²SCAN+rVV10 by our DFT code, on one shifted k-point, with the ions' part from the harmonic modes at Γ. One soft mode can dominate that part in a cell.", "known_error": "These weren't checked against measurements, and defect levels in a quenched cell's gap can inflate them. In 99 chalcogenide cells the electronic constant was a median 6% above that of a method in VASP, and the static one 9%. In this cell, the program warned that the k-points may be too few for this response.", "electronic_dielectric_constant": 7.59, "static_dielectric_constant": 10.3, "mean_born_charges_e": {"As": 0.92, "Ge": 2.3, "Se": -1.19}}, "run_times": ["r²SCAN+rVV10 relaxation, perturbation theory with a field and Allen–Feldman sums in our DFT code (102 atoms): 1,187 s on 16 vCPUs (AMD EPYC)."]}